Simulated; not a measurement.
{"formula": "Ba2CrF6", "space_group": "Cmce", "property": "phonon spectrum", "method": {"name": "harmonic phonons by finite displacements in r²SCAN+U", "program": "Our DFT code for the forces and phonopy 4.13 for the interpolation, with our own scripts for the force constants and sums", "known_error": "In our tests of r²SCAN, 11 of 136 crystals with a measured structure had an imaginary mode, and in 7 crystals whose lowest mode was at 20i to 73i cm⁻¹, VASP's lay within 9 cm⁻¹ of it."}, "notes": ["The force constants are from frozen waves at 6 distinct wavevectors, on a superlattice that is at least 11 Å across.", "The LO–TO splitting is from Born charges and ε∞ found by perturbation theory in our DFT code with PBEsol+U, on the crystal as relaxed in PBEsol+U, with a U of 2.8 eV on Cr, so the longitudinal modes and the highest frequency are less sure than the rest.", "The optical frequencies at Γ are without the shift of the longitudinal modes.", "The zone's boundary is listed only where a wave doubles the cell.", "The dispersion's lines are in the reciprocal axes of the conventional cell, and run from Γ up to the wave that doubles the primitive cell. A point with * is interpolated, which is least sure for the lowest branches, and can make a real mode imaginary. At ζ = 0 the longitudinal modes have their shift for that direction.", "A negative frequency is an imaginary one.", "Wavevectors q are in the reciprocal axes of the conventional cell.", "The remaining notes are on the crystal's structure and ground state.", "In our tests on five chlorides and bromides, the gap in r²SCAN with a U was up to 1.5 eV too narrow. We have tested no fluoride, whose gap may be several eV too narrow.", "r²SCAN+U can choose the wrong magnetic order, or give one to a crystal that really has none."], "caution": "Some of these results are doubtful; see the notes after them.", "values": {"has_imaginary_modes": true, "most_imaginary_frequency_cm-1": -47, "most_imaginary_at": "Γ", "highest_frequency_cm-1": 560, "optical_frequencies_at_gamma_cm-1": [-47, 55, 65, 67, 78, 79, 82, 84, 91, 94, 100, 106, 107, 113, 120, 125, 135, 136, 136, 137, 155, 157, 192, 199, 205, 207, 208, 215, 216, 224, 225, 228, 229, 229, 236, 242, 242, 253, 276, 281, 307, 309, 316, 345, 388, 444, 447, 456, 466, 511, 524], "highest_longitudinal_frequency_at_gamma_cm-1": 559, "frequencies_at_zone_boundary_cm-1": {"q = (1, 0, 0)": [-23, 34, 36, 57, 57, 59, 66, 71, 74, 81, 82, 87, 94, 96, 101, 103, 106, 116, 120, 123, 145, 146, 147, 155, 174, 197, 201, 205, 207, 210, 216, 216, 218, 222, 226, 231, 231, 243, 245, 246, 262, 276, 281, 306, 311, 345, 366, 393, 444, 447, 457, 465, 512, 560], "q = (1, 0, 1/2)": [38, 38, 51, 51, 54, 54, 84, 84, 89, 89, 102, 102, 106, 106, 108, 108, 109, 109, 116, 116, 148, 148, 152, 152, 169, 169, 202, 202, 211, 211, 222, 222, 233, 233, 237, 237, 242, 242, 248, 248, 264, 264, 295, 295, 322, 322, 365, 365, 433, 433, 481, 481, 523, 523], "q = (0, 0, 1/2)": [39, 39, 60, 60, 72, 72, 77, 77, 80, 80, 90, 90, 100, 100, 106, 106, 114, 114, 122, 122, 143, 143, 145, 145, 170, 170, 207, 207, 219, 219, 224, 224, 229, 229, 229, 229, 246, 246, 248, 248, 261, 261, 309, 309, 317, 317, 366, 366, 438, 438, 480, 480, 514, 514], "q = (1/2, 1/2, 0)": [49, 49, 54, 54, 58, 58, 78, 78, 81, 81, 95, 95, 102, 102, 110, 110, 111, 111, 120, 120, 129, 129, 143, 143, 176, 176, 205, 205, 218, 218, 222, 222, 227, 227, 238, 238, 241, 241, 249, 249, 261, 261, 297, 297, 318, 318, 367, 367, 439, 439, 494, 494, 518, 518], "q = (1/2, 1/2, 1/2)": [55, 55, 58, 58, 62, 62, 66, 66, 82, 82, 85, 85, 103, 103, 114, 114, 118, 118, 122, 122, 140, 140, 150, 150, 166, 166, 208, 208, 212, 212, 221, 221, 230, 230, 246, 246, 253, 253, 254, 254, 257, 257, 304, 304, 307, 307, 376, 376, 457, 457, 459, 459, 514, 514]}, "dispersion_cm-1": {"(ζ, 0, 0)": {"ζ = 0": [-47, 0, 0, 0, 55, 65, 67, 78, 79, 82, 84, 91, 94, 99, 106, 107, 120, 125, 135, 136, 136, 137, 151, 155, 157, 192, 199, 205, 207, 208, 215, 216, 224, 225, 228, 229, 229, 236, 242, 253, 262, 275, 281, 309, 316, 345, 364, 388, 444, 447, 456, 466, 511, 559], "ζ = 1/2*": [-27, 13, 27, 36, 44, 64, 69, 72, 77, 79, 90, 91, 92, 98, 103, 107, 119, 120, 122, 127, 141, 144, 147, 155, 169, 194, 200, 205, 207, 209, 216, 218, 219, 222, 227, 230, 234, 236, 244, 251, 262, 276, 281, 306, 314, 345, 365, 390, 444, 447, 457, 466, 512, 560], "ζ = 1": [-23, 34, 36, 57, 57, 59, 66, 71, 74, 81, 82, 87, 94, 96, 101, 103, 106, 116, 120, 123, 145, 146, 147, 155, 174, 197, 201, 205, 207, 210, 216, 216, 218, 222, 226, 231, 231, 243, 245, 246, 262, 276, 281, 306, 311, 345, 366, 393, 444, 447, 457, 465, 512, 560]}, "(0, ζ, 0)": {"ζ = 0": [-47, 0, 0, 0, 55, 65, 67, 78, 79, 84, 91, 94, 99, 106, 106, 111, 113, 120, 125, 135, 136, 136, 137, 157, 161, 192, 199, 205, 207, 215, 216, 224, 224, 228, 229, 229, 233, 242, 242, 253, 275, 281, 286, 307, 309, 316, 345, 388, 447, 456, 466, 495, 511, 524], "ζ = 1/2*": [44, 46, 48, 58, 61, 69, 69, 78, 84, 87, 94, 95, 100, 101, 102, 106, 114, 115, 116, 126, 126, 130, 138, 148, 173, 178, 202, 208, 218, 221, 221, 223, 224, 226, 238, 239, 241, 241, 248, 249, 260, 261, 295, 298, 318, 318, 365, 370, 436, 443, 494, 495, 514, 522], "ζ = 1": [-23, 34, 36, 57, 57, 59, 66, 71, 74, 81, 82, 87, 94, 96, 101, 103, 106, 116, 120, 123, 145, 146, 147, 155, 174, 197, 201, 205, 207, 210, 216, 216, 218, 222, 226, 231, 231, 243, 245, 246, 262, 276, 281, 306, 311, 345, 366, 393, 444, 447, 457, 465, 512, 560]}, "(0, 0, ζ)": {"ζ = 0": [-47, 0, 0, 0, 55, 67, 71, 79, 82, 84, 89, 94, 99, 105, 106, 107, 113, 120, 125, 135, 136, 136, 138, 155, 157, 199, 205, 207, 208, 215, 216, 218, 224, 225, 228, 229, 236, 242, 242, 252, 275, 281, 307, 309, 310, 316, 345, 388, 444, 456, 466, 466, 511, 524], "ζ = 1/4*": [-27, 25, 34, 49, 67, 71, 71, 82, 83, 83, 90, 90, 95, 102, 104, 110, 111, 116, 126, 131, 136, 140, 149, 151, 153, 188, 206, 207, 215, 219, 221, 221, 226, 226, 226, 228, 238, 241, 248, 252, 268, 274, 309, 309, 311, 317, 351, 381, 439, 446, 474, 475, 511, 520], "ζ = 1/2": [39, 39, 60, 60, 72, 72, 77, 77, 80, 80, 90, 90, 100, 100, 106, 106, 114, 114, 122, 122, 143, 143, 145, 145, 170, 170, 207, 207, 219, 219, 224, 224, 229, 229, 229, 229, 246, 246, 248, 248, 261, 261, 309, 309, 317, 317, 366, 366, 438, 438, 480, 480, 514, 514]}}, "density_of_states": {"bin_width_cm-1": 40, "percent_of_modes": [2, 13, 18, 11, 4, 20, 10, 7, 2, 3, 1, 5, 4, 1], "percent_imaginary": 0.3}, "mean_frequency_cm-1": null, "zero_point_energy_meV_per_atom": null, "vibrational_entropy_J_per_K_mol_atoms": null, "isochoric_heat_capacity_J_per_K_mol_atoms": null}, "structure": {"cell": {"a": 15.962, "b": 5.915, "c": 5.991}, "sites": [["Ba", "8d", 0.3468, 0, 0], ["Cr", "4a", 0, 0, 0], ["F", "8d", 0.1224, 0, 0], ["F", "8e", 0.25, 0.2481, 0.25], ["F", "8f", 0, 0.199, 0.6483]], "relaxed_in": "r²SCAN+U (U = 1 eV on Cr)", "starting_structure": "a calculated one from the Alexandria database"}, "ground_state": {"method": "r²SCAN+U", "program": "our DFT code", "energy_above_hull_meV_per_atom": 34, "magnetic_order": "ferromagnetic", "kind_of_order_is_decided_in_this_method": false}, "notes_on_the_results": {"notes": ["There are imaginary modes at 2 of the 6 wavevectors that were calculated. The lowest calculated mode is 47i cm⁻¹ at Γ. It has 75% of its kinetic energy on F and 25% on Ba. F moves furthest. So the crystal would distort at 0 K, unless zero-point motion prevents it. Heat can make such a structure stable, which harmonic phonons can't show.", "The sums over the modes don't count as values, since they need every mode to be real. With every imaginary mode, which is 0.3% of all, taken as a real one of the same size, the sums over the zone give a mean frequency of 207 cm⁻¹, a zero-point energy of 38.5 meV per atom, and at 298 K an entropy of 31.6 and a heat capacity of 22.5 J/(K·mol of atoms). The lowest gap in the spectrum runs from 393 to 433 cm⁻¹.", "The forces are those of its calculated ferromagnetic order at 0 K.", "The remaining notes are on the crystal's structure and ground state.", "The lowest calculated mixture of competing phases rests on the fitted energy of Cr, with which that metal's compounds are usually off by 0.1 eV for each of its atoms, and seldom by over 0.3. Alloys and other metal-rich compounds of Cr are left out in r²SCAN+U, and one of them might lower the mixture.", "The magnetic order is undecided, since the lowest states are too close to rank with confidence."]}, "run_times": {"this_property": ["Our DFT code, r²SCAN+U single point, 76 runs (spin-polarised): from 18 s (18 atoms, 96 k-points) to 80 s (36 atoms, 48 k-points) on 16 vCPUs (AMD EPYC), summing to 70 min.", "Our DFT code, PBEsol+U single point, 5 runs (18 atoms, spin-polarised): from 12 s (36 k-points) to 40 s (160 k-points) on 4 vCPUs (AMD EPYC), summing to 92 s.", "Our DFT code, PBEsol+U search for the lowest filling of the orbitals, 2 runs (18 atoms, 15 k-points, spin-polarised, light settings): 9 s each on 4 vCPUs (AMD EPYC).", "Our DFT code, PBEsol+U relaxation (18 atoms, 36 k-points, spin-polarised, 6 steps): 12 s on 16 vCPUs (AMD EPYC).", "Our DFT code, PBEsol+U single point with band energies, 2 runs (18 atoms, 160 k-points, spin-polarised): 15 s (bands at 13 k-points) and 28 s (bands at 64 k-points) on 16 vCPUs (AMD EPYC).", "Our DFT code, PBEsol+U DFPT permittivity and Born charges with their ground state (18 atoms, 75 k-points, further k-points of its own for the field's response, spin-polarised): 34 s on 16 vCPUs (AMD EPYC).", "phonopy, phonon spectrum and thermal properties from given force constants (18 atoms): 6 s on 4 vCPUs (AMD EPYC).", "phonopy, phonon density of states from given force constants (18 atoms): 3 s on 4 vCPUs (AMD EPYC).", "phonopy, phonon dispersion from given force constants (18 atoms): 2 s on 4 vCPUs (AMD EPYC).", "Together these used 19 vCPU-hours."]}}